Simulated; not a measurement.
{"formula": "AgInS2", "space_group": "P3m1", "property": "orbital make-up of the electronic states", "method": {"name": "r²SCAN+rVV10, with Löwdin's projections of the states", "program": "our DFT code", "known_error": "In our tests on 61 crystals, our DFT code and VASP agreed within 0.05 eV on a centre and 1 point on a share nine times in ten, but another choice of orbitals often changes a share by 10 to 60% of itself, and typically moves a centre by 0.1 eV, or by 0.3 for an early metal's d and 0.7 for a metal's p."}, "notes": ["Our DFT code projects the states on free atoms' orbitals, made orthogonal by Löwdin's method, and our own script averages over energy, so counts and shares are approximate.", "A shell's centre is the mean energy of the middle 80% of its filled states, over all its element's atoms, and its marks are the means around their 10% and 90% points. Its count includes its share of the bonds, so a formally empty shell has one too.", "Energies are from the Fermi level, and states are counted down to −12 eV, or −17 for In 5s, In 5p and S 3p. A shell may have gaps between its marks, so its centre is a mean and needn't be a level. Weight in a distant band can pull a mark far out, and the centre too.", "Densities of states are of both spins, and are converged to about 5%, except beside narrow peaks and in dips. Those at the Fermi level are averaged over about 0.1 eV, so beside a steep edge they take in its tail.", "The rest of the states lies in shells that aren't named, such as most elements' outer s, or in no orbital, as between the atoms. Most metals' empty p shells aren't projected on, so their neighbours' counts and shares take in part of that weight.", "These states are calculated without spin–orbit coupling, which would split In 5p.", "The remaining notes are on the crystal's structure and ground state.", "r²SCAN+rVV10 puts Cu's and Ag's filled d levels too high, so such a compound's gap is typically 0.6 to 1.1 eV too narrow, and can close."], "values": {"filled_shells": {"Ag 4d": {"electrons_per_atom": 9.8, "centre_eV": -3.65, "lower_mark_eV": -5.0, "upper_mark_eV": -1.7}, "In 5s": {"electrons_per_atom": 1.0, "centre_eV": -7.5, "lower_mark_eV": -14.1, "upper_mark_eV": -3.9}, "In 5p": {"electrons_per_atom": 1.5, "centre_eV": null, "lower_mark_eV": null, "upper_mark_eV": -2.6}, "S 3p": {"electrons_per_atom": 4.7, "centre_eV": -4.0, "lower_mark_eV": -6.3, "upper_mark_eV": -1.2}}, "states_at_the_fermi_level_per_eV_per_atom": 0.14, "mean_states_per_eV_per_atom_in_ranges_from_the_fermi_level": {"−1.5 to 0 eV": 0.36, "−0.3 to 0 eV": 0.19, "0 to 0.3 eV": 0.065, "0 to 1.5 eV": 0.22}, "shares_at_the_fermi_level_percent": {"S 3p": 59, "Ag 4d": 26, "In 5s": 6, "In 5p": 4, "the rest": 5}, "states_at_the_fermi_level_per_eV_per_atom_of_its_element": {"Ag 4d": 0.14, "In 5s": 0.035, "In 5p": 0.024, "S 3p": 0.16}}, "structure": {"cell": {"a": 4.083, "c": 6.771}, "sites": [["Ag", "1a", 0, 0, 0], ["In", "1b", "1/3", "2/3", 0.4651], ["S", "1a", 0, 0, 0.6197], ["S", "1b", "1/3", "2/3", 0.1148]], "relaxed_in": "r²SCAN+rVV10", "starting_structure": "a calculated one from the Materials Project"}, "ground_state": {"method": "r²SCAN+rVV10", "program": "our DFT code", "energy_above_hull_meV_per_atom": 112, "magnetic_order": "none"}, "notes_on_the_results": {"notes": ["Part of In 5p lies far down, among the s bands, which pull its lower mark down to −14.3 eV, and can pull its centre too, which comes out at −6.99 eV, so neither is given as a value.", "Within 1.5 eV of the Fermi level the density of states, per eV and atom and averaged over about 0.1 eV, is highest (0.56) at −1.25 eV. It stays above half of that from −2.93 to −0.53 eV, which reaches beyond those 1.5 eV. Within 1.5 eV of the Fermi level it is lowest (0.057) at +0.20 eV.", "The remaining notes are on the crystal's structure and ground state.", "The crystal lies 112 meV per atom above another structure of this formula, a measured one (COD 1509402) in space group I-42d."]}, "run_times": {"this_property": ["Our DFT code, r²SCAN+rVV10 single point with density of states (4 atoms, 600 k-points, 3,610-point k-mesh for the density of states): 13 s on 16 vCPUs (AMD EPYC)."]}}